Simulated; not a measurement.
{"formula": "Zr2Se0.5S0.5", "space_group": "Pnnm", "property": "random alloy", "of": {"alloy": "Zr2Se1-xSx", "x": 0.5}, "method": {"name": "r²SCAN on a special quasirandom cell of 72 atoms, at 0 K and without the entropy of mixing", "program": "The DFT code, and icet 4.0 for the arrangement", "known_error": "We have no test on such alloys, and in our tests on eight alloys of two metals, the mixing energy missed the measured or fitted one by 17 meV per atom on average, and by 48 in Cu–Au."}, "notes": ["Neither end member was found to have moments, and the cell was calculated without spin.", "In so small a cell the nearest of the shared sites are filled in an ordered way, and not at random.", "The distances are means over each shared site's 7 or 8 nearest atoms.", "Se is spread evenly over 3 kinds of site, though real atoms may prefer one."], "structure": {"cell": {"a": 12.525, "b": 15.585, "c": 3.59}, "sites": [["Zr", "4g", 0.0328, 0.1099, 0], ["Zr", "4g", 0.0853, 0.5812, 0], ["Zr", "4g", 0.2994, 0.704, 0], ["Zr", "4g", 0.3469, 0.4759, 0], ["Zr", "4g", 0.3761, 0.9216, 0], ["Zr", "4g", 0.4232, 0.2492, 0], [{"Se": 0.5, "S": 0.5}, "4g", 0.0776, 0.292, 0], [{"Se": 0.5, "S": 0.5}, "4g", 0.1821, 0.8487, 0], [{"Se": 0.5, "S": 0.5}, "4g", 0.2536, 0.0799, 0]], "relaxed_in": "r²SCAN", "starting_structure": "one between the relaxed Zr2Se and Zr2S, both begun in the structure of Zr2Se, which is a measured one from the Crystallography Open Database"}, "values": {"mixing_energy_meV_per_atom": 8.3, "interaction_parameter_eV_per_shared_site": 0.099, "formation_energy_eV_per_atom": -1.145, "density_g_per_cm3": 6.77, "volume_Å3_per_atom": 19.47, "volume_above_vegards_law_percent": 0.1, "mean_nearest_neighbour_distances_Å": {"Zr–Se": 2.77, "Zr–S": 2.72}}, "ground_state": {"method": "r²SCAN", "program": "dft", "energy_above_hull_meV_per_atom": 8}, "notes_on_the_results": {"notes": ["The mixing energy takes the end members on the cell's own k-points, and would be 8.4 meV per atom with them on their usual meshes. In our tests on small cells of metals, the k-points left errors of up to 4 meV per atom in the mixing energy.", "The structure is the supercell's average, in Zr2Se's symmetry, and the atoms lie up to 0.10 Å from its sites. A learned potential took the relaxation's first steps, and DFT finished it.", "The formation energy is relative to ω-Zr (lower in r²SCAN than its usual form), orthorhombic S₈ and trigonal Se."]}, "run_times": {"this_property": ["The learned potential PET-MAD, first guess at the structure, which DFT may not use, 2 runs (36 atoms): 13 to 26 s each on 4 vCPUs (AMD EPYC).", "r²SCAN single point, 17 runs: from 19 s (36 atoms, 60 k-points, light settings) to 85 s (72 atoms, 36 k-points, spin-polarised, light settings) on 16 vCPUs, summing to 13 min.", "r²SCAN relaxation (36 atoms, 60 k-points, 5 steps): 36 s on 16 vCPUs (AMD EPYC).", "r²SCAN single point with band energies (36 atoms, 72 k-points, bands at 84 k-points): 68 s on 16 vCPUs (AMD EPYC).", "r²SCAN single point, 21 runs: from 17 s (36 atoms, 90 k-points, light settings) to 7.2 min (72 atoms, 72 k-points) on 16 vCPUs (Intel Xeon), summing to 27 min.", "r²SCAN relaxation, 2 runs (5 steps): 55 s (36 atoms, 72 k-points) and 6.8 min (72 atoms, 36 k-points) on 16 vCPUs (Intel Xeon).", "r²SCAN single point with band energies (36 atoms, 84 k-points, bands at 97 k-points): 90 s on 16 vCPUs (Intel Xeon).", "The learned potential PET-MAD, relaxations of the shaken end members, with the choice of their supercell, 2 runs: 62 s (72 atoms) and 78 s (108 atoms) on 4 vCPUs (AMD EPYC).", "HSE06 single point with band energies, 2 runs (36 atoms, bands at 7 k-points): 1.7 min (24 k-points) and 3.1 min (12 k-points) on 32 vCPUs (Intel Xeon).", "icet and the learned potential PET-MAD, search for a special quasirandom structure, and its relaxation to start DFT from (72 atoms): 54 s on 4 vCPUs (AMD EPYC).", "Together these used 16 vCPU-hours.", "Its runs, timed or not, include those on its pure end members."]}}